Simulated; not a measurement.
{"film": "amorphous In–Ga–Zn oxide (In:Ga:Zn = 2:1:2)", "defect": "an oxygen vacancy", "method": "Plane-wave PAW DFT in VASP 6.6.1, with the potentials In_d, Ga_d_GW, Zn, O and H, at 450 eV, in a periodic amorphous cell of about 72 metal atoms, made self-consistent at the one k-point (¼, ¼, ¼). Each run begins with a rough one in PBEsol, which in a charged cell gives a BRMIX warning, as it starts from neutral atoms. Every run is a single point at a structure that r²SCAN relaxed in our DFT code, in a cell that a learned potential had quenched. A defect's structure is a minimum from a search about one site. It needn't be the lowest there, nor its charge the stable one. The cell has one defect for about 100 O, and a uniform background cancels any charge. Its O are matched to the perfect film's by the least movement, which also names any vacant site, and a distance from the defect is from the nearest of that site and its H. r²SCAN and LAK are meta-GGAs, and HSE06 is a screened hybrid. A quadrupole coupling, as NMR sees it, is C_Q = eQV_zz/h, where V_zz is the largest principal value in size of the electric field gradient at the nucleus, with the atoms at rest and no spin. η is that tensor's asymmetry, from 0 to 1, and near 1 the sign of C_Q means little. Q is 2.85783 for ²H, −25.58 for ¹⁷O, 772 for ¹¹⁵In, 107 for ⁷¹Ga and 122 for ⁶⁷Zn, in mb (Pyykkö, Mol. Phys. 116, 1328, 2018), the last good to 8%. The cores are frozen, so their polarisation is left out. The atoms described are any H, any hydroxyl's O, the nearest metal to any H on metal and, where electrons are trapped, the nearby metal or pair of metals whose spheres gain most s electrons in r²SCAN. Beside an H, those must also match the metals that hold the electrons in our DFT code. If that leaves no O or no metal, the most changed one is added, which is that within 4 Å whose 1s level the defect moves most, up or down. In, Ga and Zn count as bonded to O within 2.65, 2.35 and 2.5 Å, and to H within 2.45, 2.2 and 2.25, and H to O within 1.3.", "film's_making": "The film is modelled by 7 cubic, periodic and stoichiometric cells of 161 atoms, with no surface and no hydrogen of their own. A learned potential cooled each from a melt, at 10 K/ps from 1,900 to 700 K, at no pressure. 1 more of this film's cells was dropped for beginning to crystallise. r²SCAN relaxed the cells to zero pressure, though a cube keeps a shear stress of about 1 GPa, and aged them: it put a vacancy (neutral, and +2) or a proton at each O, or a hydride beside each metal atom, relaxed, undid that and relaxed again, and kept any form that was over 0.04 eV lower with no O–O or metal–metal bond. A wider search can still find lower ones. A sputtered or ALD film isn't made so, and its structure may differ.", "known_errors": "Against PySCF's r²SCAN with all electrons in 11 small molecules, the gradients at In, Ga and Zn were on average 10 to 12% too small with the usual potentials, and 2 to 4% with semicore ones, which free the next s and p shells. With either they were about 4% too small at O, and 3% too large at H. In four cells of amorphous InGaZnO₄, semicore potentials raised In's by 10%, Ga's by 9% and Zn's by 4%. No value here is corrected for that. In five defects' cells with the usual potentials, a cutoff of 600 eV or four k-points moved an element's in r²SCAN by under 1% on average. No larger cell was tried, and no second code has repeated a film.", "lab_check": "Against seven measured couplings of Zn, Ga and O in crystalline oxides and hydroxides, r²SCAN's median miss was 20%, which misses our bar of 15%, LAK's 20% and HSE06's 18%. r²SCAN's were 20 to 26% too small at three Ga, 43% at the one Zn, and up to 17% too large at three O. With semicore potentials, which we tried afterwards, its median miss was 18%. We found none at In or H, or in a film.", "series": "Quadrupole couplings: oxygen vacancies in amorphous In–Ga–Zn oxide (In:Ga:Zn = 2:1:2)", "cell": {"name": "cell 7, site 105", "atoms_with_no_defect": "In28 Ga14 Zn28 O91", "side_Å": 12.69, "film's_density_g/cm³": 6.03}, "charge": "+2", "metals_about_the_vacant_site_in_the_perfect_film": "In2Zn", "atoms_within_4_Å_of_the_defect_or_described_below,_by_their_numbers_in_this_cell,_xyz_in_Å": "the vacant site: 0.00 0.00 0.00; In 3: -1.54 -0.84 -1.46; O 145: 1.54 1.80 -0.28; O 102: -1.73 1.24 -1.22; Zn 54: -0.19 2.46 -0.84; O 153: -2.49 -0.67 0.68; Zn 42: -1.58 0.09 2.27; O 157: 2.01 -1.90 0.55; O 84: 0.13 -2.27 -1.69; In 0: 2.88 0.12 -0.38; O 151: -0.15 -0.85 2.94; Zn 45: 0.76 -2.31 2.12; O 80: -0.45 -0.35 -3.33; Ga 36: 1.12 -1.26 -2.97; O 123: 2.55 -0.30 -2.36; O 127: -2.22 1.84 1.99; Ga 39: 1.09 -3.45 -0.56; In 23: -3.43 1.27 0.11; Zn 59: -0.69 3.27 1.77; Ga 33: 2.52 2.68 1.15; O 144: 0.01 -3.78 0.98; O 125: 3.49 1.08 1.45", "nuclei": [{"nucleus": "¹⁷O of atom 102", "is": "the most changed O within 4 Å", "neighbours_(and_how_many_O_each_metal_has)": "Zn at 2.00 Å (4 O), Zn at 2.08 Å (6 O), In at 2.11 Å (5 O), In at 2.16 Å (5 O)", "from_the_defect_Å": 2.46, "in_the_perfect_film": "Zn at 1.96 Å (4 O), Zn at 1.97 Å (5 O), In at 2.14 Å (5 O), In at 2.15 Å (6 O)", "moved_from_there_Å": 0.34, "in_the_perfect_film_in_r²SCAN": {"C_Q_MHz": -1.71, "η": 0.41}, "C_Q_MHz": {"r²SCAN": 2.28, "LAK": 2.19, "HSE06": 2.36}, "η": {"r²SCAN": 0.76, "LAK": 0.67, "HSE06": 0.81}}, {"nucleus": "⁶⁷Zn of atom 42", "is": "the most changed metal within 4 Å", "neighbours": "O at 1.84, 1.89 and 1.98 Å; nearest metal In at 3.09 Å", "from_the_defect_Å": 2.76, "in_the_perfect_film": "O at 1.87, 1.96, 1.98 and 2.00 Å; nearest metal Zn at 3.15 Å", "moved_from_there_Å": 0.8, "in_the_perfect_film_in_r²SCAN": {"C_Q_MHz": 18.8, "η": 0.99}, "C_Q_MHz": {"r²SCAN": 48.2, "LAK": 48.8, "HSE06": 49.1}, "η": {"r²SCAN": 0.65, "LAK": 0.63, "HSE06": 0.71}}], "other_atoms_within_4_Å": {"columns": "the atom (and its neighbours), its distance from the defect in Å, C_Q in MHz in the perfect film in r²SCAN, the same here in r²SCAN, LAK and HSE06, and η here in r²SCAN", "rows": ["In 3 (5 O, was 6 O) 2.28 -308 246 241 260 0.54", "O 145 (InGaZn, was In2GaZn) 2.38 -2.19 4.34 3.94 4.60 0.68", "Zn 54 (4 O) 2.61 -18.6 18.7 19.1 -19.3 0.98", "O 153 (In2GaZn) 2.67 -3.16 -1.79 -1.66 -1.91 0.68", "O 157 (InGa2Zn) 2.82 -1.93 2.02 1.88 2.16 0.79", "O 84 (InGa2, was In2Ga2) 2.84 1.93 3.07 2.84 3.27 0.62", "In 0 (6 O, was 5 O) 2.91 127 338 334 354 0.49", "O 151 (InZn2) 3.06 5.00 5.24 4.83 5.45 0.15", "Zn 45 (4 O) 3.23 -19.3 -19.6 -19.8 -20.6 0.69", "O 80 (InGaZn2) 3.38 1.65 2.22 2.12 2.30 0.50", "Ga 36 (4 O) 3.42 15.2 18.4 18.5 19.2 0.27", "O 123 (In2Ga) 3.49 5.66 5.49 5.04 5.77 0.47", "O 127 (InGaZn2) 3.51 -1.76 1.07 1.02 1.16 0.79", "Ga 39 (5 O) 3.66 -18.4 -22.3 -22.7 -23.5 0.78", "In 23 (5 O) 3.66 316 278 274 292 0.37", "Zn 59 (4 O) 3.78 29.7 30.3 30.8 30.8 0.15", "Ga 33 (5 O) 3.85 -14.5 -18.5 -18.7 -19.1 0.13", "O 144 (Ga2Zn2) 3.90 1.66 1.72 1.77 1.70 0.32", "O 125 (In2GaZn) 3.93 2.82 -1.68 -1.55 -1.73 0.33"]}, "run_times": ["r²SCAN ground state, with core levels and field gradients, in VASP, 2 runs (160 to 161 atoms): 686 to 905 s each on 16 vCPUs (AMD EPYC, Intel Xeon).", "LAK ground state, with core levels and field gradients, in VASP (160 atoms): 624 s on 16 vCPUs (Intel Xeon).", "HSE06 ground state, with core levels and field gradients, in VASP (160 atoms): 3,805 s on 16 vCPUs (AMD EPYC)."]}